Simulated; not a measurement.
{"formula": "Sc3Ni4Sn4", "space_group": "Immm", "property": "Bader charges", "method": {"name": "r²SCAN, with Bader's analysis of the density", "program": "our DFT code", "known_error": "In our tests on over 100 crystals, our DFT code's and VASP's mean charges of an element differed by 0.01 e in the median, and by about 0.3 e at most, in perchlorates, where our DFT code's match a calculation with all the electrons."}, "notes": ["Sites are numbered by element in the order of the structure's list, and are given only where an element's atoms differ by 0.05 e or more.", "A Bader charge is not an oxidation state: in a salt it's usually smaller, and in an alloy it also counts how the atoms share the space.", "Our own script averages the atoms' charges, and gives any maximum of the density on a bond between two like atoms of a non-metal or metalloid to those atoms.", "Electrons between the atoms, as in an electride, count as an atom's unless the density has a maximum there.", "The values leave out spin–orbit coupling.", "The remaining notes are on the crystal's structure and ground state.", "r²SCAN puts grey tin, the reference for Sn, about 0.1 eV per atom too far below white tin, the metal (against the real difference in Mehl et al., arXiv:2010.07168). So a metal's formation energy can be about 0.1 eV too high for each Sn atom, as our fit to measured intermetallics also finds, with a wide scatter. That changes its energy above the hull only where elemental Sn is a competing phase."], "caution": "The crystal's structure or ground state is in some doubt; see the notes after the results.", "structure": {"cell": {"a": 4.43, "b": 3.379, "c": 26.451}, "sites": [["Sc", "2a", 0, 0, 0], ["Sc", "4j", 0.5, 0, 0.1484], ["Ni", "4i", 0, 0, 0.2629], ["Ni", "4j", 0.5, 0, 0.4049], ["Sn", "4i", 0, 0, 0.4459], ["Sn", "4j", 0.5, 0, 0.3099]], "relaxed_in": "r²SCAN", "starting_structure": "a guess, made by putting other elements into a known structure and scaling its cell"}, "values": {"mean_charges_e": {"Sc": 1.52, "Ni": -0.6, "Sn": -0.54}, "charges_of_unlike_sites_e": {"Ni1": -0.45, "Ni2": -0.75, "Sn1": -0.72, "Sn2": -0.37}, "mean_basin_volumes_Å3": {"Sc": 11.9, "Ni": 16.7, "Sn": 23.9}}, "ground_state": {"method": "r²SCAN", "program": "our DFT code", "energy_above_hull_meV_per_atom": 152, "magnetic_order": "none"}, "notes_on_the_results": {"notes": ["The remaining notes are on the crystal's structure and ground state.", "The crystal's relaxation moved far from the starting structure.", "Another structure of this formula, one built by analogy with a form of Sc₃Ni₄Ge₄, in space group Immm too but with its atoms arranged differently, lies 79 meV per atom below the crystal."]}, "run_times": {"this_property": ["Our DFT code, r²SCAN single point with Bader charges (11 atoms, 480 k-points): 82 s on 4 vCPUs (Intel Xeon)."]}}